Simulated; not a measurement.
{"formula": "Rb3Y3TiS8", "space_group": "R-3m", "property": "spin–orbit splittings at the band edges", "method": {"name": "r²SCAN with spin–orbit coupling", "program": "dft", "known_error": "In our tests on 11 semiconductors with no atom heavier than tellurium, r²SCAN's split-off energies were typically 5% under the measured ones (in Carrier and Wei, arXiv:cond-mat/0403409), while its gaps are usually too narrow, and its spin splittings have had only one test against measurement (Sakano et al., arXiv:1205.3005)."}, "notes": ["The bands, and so the gap, were made self-consistent with spin–orbit coupling, with no atom moved.", "The crystal has an inversion, which with time reversal keeps every level twofold, so no band's spins are split.", "The remaining notes are on the crystal's structure and ground state.", "The gap in r²SCAN+rVV10 is typically 20 to 30% too narrow, by our tests."], "values": {"r²SCAN_gap_without_the_coupling_eV": 1.54, "r²SCAN_gap_with_the_coupling_eV": 1.5, "valence_top_at": "Γ", "conduction_bottom_at": "Γ", "valence_spin_splitting_meV": 0, "valence_spin_splitting_coefficient_α_eV_Å": 0, "conduction_spin_splitting_meV": 0, "conduction_spin_splitting_coefficient_α_eV_Å": 0}, "structure": {"cell": {"a": 7.819, "c": 23.229}, "sites": [["Rb", "9d", 0.5, 0, 0.5], ["Y", "9e", 0.5, 0, 0], ["Ti", "3a", 0, 0, 0], ["S", "6c", 0, 0, 0.2685], ["S", "18h", 0.1528, 0.8472, 0.0604]], "relaxed_in": "r²SCAN+rVV10", "starting_structure": "a calculated one from the Alexandria database"}, "ground_state": {"method": "r²SCAN+rVV10", "program": "dft", "energy_above_hull_meV_per_atom": 34, "magnetic_order": "none"}, "notes_on_the_results": {"notes": ["Without the coupling, the conduction edge at Γ has three levels within 112 meV. With it, the second pair of levels there lies 107 meV higher than the first, and the third 121 meV higher. The closest fit to one threefold level has a split-off energy of 22 meV. That doesn't count as a value, since unrelated levels can fit so small an energy by chance.", "Without the coupling, the valence edge isn't a threefold level that lies clear of the other bands, so it gets no split-off energy."]}, "run_times": {"this_property": ["r²SCAN single point, 2 runs (15 atoms): 8 s (25 k-points) and 15 s (100 k-points) on 4 vCPUs (Intel Xeon).", "r²SCAN single point with band energies (15 atoms, 25 k-points, bands at 38 k-points): 3 s on 16 vCPUs (AMD EPYC).", "r²SCAN single point with band energies (15 atoms, 25 k-points, bands at 3 k-points): 8 s on 4 vCPUs (Intel Xeon).", "r²SCAN+SOC single point with band energies (15 atoms, 25 k-points, with a search for the band edges over many further k-points): 6 s on 16 vCPUs (AMD EPYC).", "Together these used 4.5 vCPU-minutes."]}}